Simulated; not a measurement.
{"formula": "ScCu2", "space_group": "I4/mmm", "property": "orbital make-up of the electronic states", "method": {"name": "r²SCAN, with Löwdin's projections of the states", "program": "our DFT code", "known_error": "In our tests on 61 crystals, our DFT code and VASP agreed within 0.05 eV on a centre and 1 point on a share nine times in ten, but another choice of orbitals often changes a share by 10 to 60% of itself, and typically moves a centre by 0.1 eV, or by 0.3 for an early metal's d and 0.7 for a metal's p."}, "notes": ["Our DFT code projects the states on free atoms' orbitals, made orthogonal by Löwdin's method, and our own script averages over energy, so counts and shares are approximate.", "A shell's centre is the mean energy of the middle 80% of its filled states, over all its element's atoms, and its marks are the means around their 10% and 90% points. Its count includes its share of the bonds, so a formally empty shell has one too.", "Energies are from the Fermi level, and states are counted down to −12 eV, or −17 for Sc 3d. A shell may have gaps between its marks, so its centre is a mean and needn't be a level. Weight in a distant band can pull a mark far out, and the centre too.", "Densities of states are of both spins, and are converged to about 5%, except beside narrow peaks and in dips. Those at the Fermi level are averaged over about 0.1 eV, so beside a steep edge they take in its tail.", "The d shell of Sc is wide enough to take in part of the neighbours' states, so its weight in the filled states and at the Fermi level can be too high."], "caution": "Some of these results are doubtful; see the notes after them.", "structure": {"cell": {"a": 3.269, "c": 8.327}, "sites": [["Sc", "2a", 0, 0, 0], ["Cu", "4e", 0, 0, 0.3253]], "relaxed_in": "r²SCAN", "starting_structure": "a calculated one from the Materials Project"}, "values": {"filled_shells": {"Sc 3d": {"electrons_per_atom": 2.1, "centre_eV": -2.12, "lower_mark_eV": -4.5, "upper_mark_eV": -0.4}, "Cu 3d": {"electrons_per_atom": 9.7, "centre_eV": -3.25, "lower_mark_eV": -4.1, "upper_mark_eV": -2.4}}, "states_at_the_fermi_level_per_eV_per_atom": 0.36, "mean_states_per_eV_per_atom_in_ranges_from_the_fermi_level": {"−1.5 to 0 eV": 0.44, "−0.3 to 0 eV": 0.37, "0 to 0.3 eV": 0.36, "0 to 1.5 eV": 0.38}, "shares_at_the_fermi_level_percent": {"Sc 3d": 49, "Cu 3d": 8, "the rest": 44}, "states_at_the_fermi_level_per_eV_per_atom_of_its_element": {"Sc 3d": 0.53, "Cu 3d": 0.042}}, "ground_state": {"method": "r²SCAN", "program": "our DFT code", "energy_above_hull_meV_per_atom": 0, "magnetic_order": "none"}, "notes_on_the_results": {"notes": ["Within 1.5 eV of the Fermi level the density of states, per eV and atom and averaged over about 0.1 eV, is highest (0.66) at +1.00 eV. Within 1.5 eV of the Fermi level it is lowest (0.20) at +0.60 eV.", "The rest of the states lies in shells that aren't named, such as most elements' outer s, or in no orbital, as between the atoms. At the Fermi level it is so large that the named shells are a poor description. Most metals' empty p shells aren't projected on, so their neighbours' counts and shares take in part of that weight.", "The remaining notes are on the crystal's structure and ground state.", "Only estimates put some other structures of this formula higher, so one may still be lower. They rest partly on a stored DFT result in VASP's r²SCAN, shifted by a fit to the scale of our DFT code's r²SCAN, and partly on a structure that a learned potential relaxed, and DFT didn't."]}, "run_times": {"this_property": ["Our DFT code, r²SCAN single point with density of states (3 atoms, 12×12×12 k-mesh, 22×22×22 k-mesh for the density of states): 11 s on 4 vCPUs (AMD EPYC)."]}}